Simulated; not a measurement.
{"formula": "CeO2", "space_group": "Fm-3m", "property": "the elastic constants, and the bulk, shear and Young's moduli", "method": {"name": "small strains, starting from the crystal as relaxed in vdW-DF3-opt2", "program": "VASP 6.6.1", "run_in": "vdW-DF3-opt2", "as_run": ["VASP strained the relaxed crystal, in vdW-DF3-opt2."], "in_general": "The cell is strained slightly along each independent direction, its atoms are relaxed, and the elastic constants are read from the stresses, in the ground state's own method and magnetic order. The moduli are Hill's means for a dense polycrystal at 0 K. They say how a perfect crystal gives at first, and nothing of when it yields or breaks. Our DFT code, VASP or ABINIT gives the forces and stresses, and our own scripts fit the constants to them. Outside our DFT code they also relax the atoms, and they correct VASP's stress for its cutoff."}, "notes": ["VASP strained the relaxed crystal, in vdW-DF3-opt2."], "structure": {"cell": {"a": 5.436}, "sites": [["Ce", "4a", 0, 0, 0], ["O", "8c", 0.25, 0.25, 0.25]], "relaxed_in": "vdW-DF3-opt2", "starting_structure": "a measured one from the Crystallography Open Database"}, "values": {"bulk_modulus_in_GPa": 183, "shear_modulus_in_GPa": 77, "Young's_modulus_in_GPa": 203}, "notes_on_the_results": {"notes": ["Elastic constants in GPa (atoms relaxed under strains of about 1%): C₁₁ = 342, C₁₂ = 104, C₄₄ = 57.4.", "A polycrystal, by Hill's mean: bulk modulus 183 GPa, shear modulus 77.2 GPa, Young's modulus 203 GPa, Poisson's ratio 0.32."]}, "run_times": {"this_calculation": ["The learned potential PET-OMat, finite-difference Hessian to precondition DFT's relaxation, 2 runs (3 atoms): 7 s each on 4 vCPUs (AMD EPYC).", "VASP, vdW-DF3-opt2 relaxation in a fixed cell for the elastic constants, 2 runs (3 atoms, 432 k-points, 2 steps): 32 to 48 s each on 16 vCPUs (AMD EPYC).", "Together these used 22 vCPU-minutes."]}}